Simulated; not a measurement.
{"fragment": "SiH(CH3)3", "formula": "SiC3H10", "covered_by": "(Cp)*, 4 in the cell, or 2.3 a nm²", "abbreviations": {"Cp": "cyclopentadienyl, C5H5"}, "face": "Mo(110)", "about": "Part of a network of reactions for the thermal atomic layer deposition of Mo on itself. The slab was cut from the crystal at rev-vdW-DF2's lattice (a = 3.149 Å), and is 6.7 Å thick, with its lowest 50% of atoms held. In rev-vdW-DF2's tests of this slab with Cl, CO and an adatom, a finer k-mesh than the energies' moved an energy of adsorption by up to 0.03 eV (1.5%), a wider cell (where the site was the same) by 0.02 eV (0.8%), and more held layers by 0.02 eV (0.9%), where the percentages are of those energies' mean size. ", "method": "Plane-wave PAW DFT in our DFT code. rev-vdW-DF2 made the structures and vibrations, from starts that learned potentials proposed, and r²SCAN+rVV10, optB88-vdW and RPBE are single points on those structures. optB88-vdW is close kin to rev-vdW-DF2, so their agreement shows little. RPBE has no dispersion, so it binds large fragments too weakly, to the slab and to each other. A star marks what is adsorbed. Energies are electronic, with no zero-point energy unless they say so. PET-MAD ran with D3 dispersion. The slab is Mo100, with its lowest 50 atoms held, in a cell of 1.75 nm² by 27.5 Å, with a dipole correction. Its k-mesh is 2×2 shifted for structures and 3×3 for energies, which are extrapolated from a Gaussian smearing of 0.2 eV. Each energy had a search for lower electronic states. rev-vdW-DF2's also tested for a magnet, and the other methods have spin only where it found one. In a bond or a structure the slab's atoms are marked (s) and the layer's (l), and z is from the slab's highest atom under the layer alone. Atoms count as bonded within 1.22 times the sum of their covalent radii plus 0.1 Å, and hollows of different stacking aren't told apart. Wavenumbers are with the slab held still, so by the reduced mass the stretch of a bond to one of its atoms is too low, by up to about half where that atom is much the lighter. The layer is held still too, so the stretch of a heavy atom's bond to one of its light atoms can be several times too low. The layer's copies are spectators, and whatever the equation names is added to them. Every structure has that same count, which stay whole on the slab but are arranged anew, and its energy is taken against the layer alone, as its own search arranged it, which needn't be the lowest way. What is added can squeeze the spectators into the rest of a small cell, which can cost more than on a wide face at this coverage. Only a metal atom that is added, bare or in a complex, may bond to spectators, and not if one of its ligands is their like. Any other bond to one counts as another species, and so as another step. Whether such a layer would form, or last at a process's temperature, isn't tested here.", "the_layer_alone_in_rev-vdW-DF2": {"copies_by_their_bonds": {"C to 1 Mo; C to 2 Mo (×4)": 4}}, "known_errors": ["Against 9 binding energies of H, O and small molecules on Ru, Rh and Ir, derived from measurements, the mean absolute error was 0.33 eV (29% of the mean size) in rev-vdW-DF2, 0.49 (43%) in r²SCAN+rVV10, 0.33 (29%) in optB88-vdW and 0.29 (25%) in RPBE. In rev-vdW-DF2, all of them were too strong. RPBE's error is mostly that of NH₃ and two alkanes, which it binds too weakly or not at all. In rev-vdW-DF2, 7 differences between them of over 0.2 eV (0.61 on average) were 25% off, and 100% had the right sign. So rev-vdW-DF2 missed our pass mark (0.2 eV and 25%, with differences under 50% off and 85% right in sign). Trends between faces are barely tested. No measured case had a halogen, a precursor or a large ligand, or was on Mo or a compound.", "That check is of clean faces. Among spectators only two values were checked, water's binding among O on Ru and CO's barrier to burning among O on Rh (with 0.44 of a layer, against the measured 0.5), and the mean absolute error was 0.18 eV (20% of the mean size) in rev-vdW-DF2, 0.33 (37%) in r²SCAN+rVV10, 0.18 (21%) in optB88-vdW and 0.27 (30%) in RPBE. These are too few for a pass.", "A lower arrangement may exist. A fragment that is no step's reactant has seldom had such a start.", "Of 161 random states and tops on covered faces, a search twice as long from another seed found one lower by over 0.1 eV for 29 (18%), by 1.12 eV at most, and only a higher one for 25. It found one for 1 of the 2 that had none.", "In 14 random cases with no spin in the narrower cells, VASP's r²SCAN+rVV10 gave the saddles' heights over their two ends within 0.008 eV of this program's on average (1.0% of their mean size), and 0.04 eV at worst."], "search": "The learned potential PET-MAD relaxed 56 starts, and then 32 changes to the lowest. The starts brought the free molecule down onto the layer or into a hole in it, or took its poses from the clean face, so a lower form may lie behind a barrier. Some were set aside, as it broke up (4 starts). Another learned potential relaxed the lowest again. DFT relaxed 5 of the proposed structures.", "reaction": "SiH(CH3)3(g) → SiH(CH3)3*", "its_energy_eV": {"covered": {"rev-vdW-DF2": -0.69, "r²SCAN+rVV10": -0.76, "optB88-vdW": -0.81, "RPBE": 0.58, "range": "1.39 eV, 196% of their mean size (0.12 eV without RPBE)", "signs": "differ, but only by RPBE's"}}, "in_rev-vdW-DF2": {"bonded": "H to 1 Mo", "bonds_to_the_slab_Å": {"H6–Mo(s)": [2.02]}, "own_bonds_Å": {"C1–Si5": 1.88, "Si5–H6": 1.55, "Si5–C7": 1.87, "Si5–C11": 1.88}, "bader_charge_e": -0.05, "bader_charges_e": {"C1": -0.72, "Si5": 2.71, "C7": -0.73, "C11": -0.7}, "work_function_eV": {"the_layer_alone": 3.47, "with_it": 3.35}, "wavenumbers_cm-1": "47 50 63 79 119 128 144 157 172 203 218 243 519 599 647 672 691 698 775 806 832 837 879 1219 1226 1243 1388 1394 1398 1404 1409 1415 1870 2906 2921 2934 2982 2994 3004 3010 3017 3023", "to_the_nearest_spectators_Å": ["H3–H(l) 2.10", "H4–H(l) 2.17", "H9–H(l) 2.35"], "structure_Å": "C1 0.00 0.00 3.56; H2 0.40 -0.63 4.38; H3 -1.04 0.25 3.82; H4 0.00 -0.59 2.63; Si5 1.05 1.55 3.36; H6 0.83 2.17 1.95; C7 2.86 1.20 3.68; H8 3.43 2.13 3.76; H9 3.30 0.59 2.88; H10 2.96 0.66 4.64; C11 0.43 2.86 4.55; H12 0.59 2.51 5.58; H13 -0.65 3.04 4.43; H14 0.95 3.82 4.44; Mo(s) 1.05 1.87 -0.03; H(l) -2.39 1.00 2.40; H(l) 0.84 -2.59 2.70; H(l) 4.22 -1.54 2.49"}, "notes": ["So that value says nothing of the layer's effect, and isn't given."], "doubts": ["Some of these results are doubtful; see the notes after them."], "notes_on_the_results": {"doubts": ["In rev-vdW-DF2 2 of 5 starts of SiH(CH3)3* didn't stay as they were. The lowest of those became Si(CH3)3* + H*, 0.55 eV below the given state, which may be short-lived."]}, "run_times": ["a search for a fragment's layers with the learned potential PET-MAD (190 atoms): 2,971 s on 16 vCPUs (AMD EPYC).", "anneals by molecular dynamics, and relaxations with a learned potential, and not DFT (140 atoms): 164 s on one shared H100.", "relaxations with a learned potential, and not DFT, 2 runs (140 to 154 atoms): 1 to 2 s each on one shared H100.", "rev-vdW-DF2 relaxation of a slab in our DFT code, 9 runs (140 to 154 atoms): 162 to 3,268 s each on 16 vCPUs (AMD EPYC, Intel Xeon).", "rev-vdW-DF2 single point on a slab in our DFT code, with a search for lower electronic states, 2 runs (140 atoms): 110 to 511 s each on 16 vCPUs (AMD EPYC).", "a search for a fragment's poses with the learned potential PET-MAD (114 atoms): 666 s on 16 vCPUs (AMD EPYC).", "a search for a fragment's poses among spectators with the learned potential PET-MAD (154 atoms): 708 s on 16 vCPUs (Intel Xeon).", "a run of our DFT code that needed more memory, 2 runs (140 to 154 atoms): 630 to 988 s each on 16 vCPUs (Intel Xeon).", "rev-vdW-DF2 single point on a slab in our DFT code, with a search for lower electronic states, 2 runs (140 to 154 atoms): 277 to 293 s each on 32 vCPUs (AMD EPYC).", "r²SCAN+rVV10 single point on a slab in our DFT code, with a search for lower electronic states, 2 runs (140 to 154 atoms): 312 to 399 s each on 16 vCPUs (AMD EPYC).", "optB88-vdW single point on a slab in our DFT code, with a search for lower electronic states, 2 runs (140 to 154 atoms): 143 to 237 s each on 16 vCPUs (AMD EPYC, Intel Xeon).", "RPBE single point on a slab in our DFT code, with a search for lower electronic states, 2 runs (140 to 154 atoms): 108 to 132 s each on 16 vCPUs (AMD EPYC).", "rev-vdW-DF2 force constants of an adsorbate by finite differences in our DFT code, 3 runs (154 atoms): 1,443 to 3,186 s each on 16 vCPUs (AMD EPYC, Intel Xeon)."]}